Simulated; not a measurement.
{"formula": "RhSbS3", "space_group": "Pnma", "property": "point defect", "of": {"defect": "Rh vacancy"}, "method": {"name": "r²SCAN supercell at one k-point, searched from several starting structures in PBEsol, corrected for its size, and set against HSE06's band edges", "program": "VASP 6.6.1, with our DFT code for the band edges and the permittivity, and pydefect 0.10.1 for the correction"}, "notes": ["Charges from +1 to −3 were calculated, in a supercell of 60 atoms whose images lie 9.5 Å apart. There, at one mean-value k-point, away from Γ, VASP relaxed 33 defect structures with PBEsol, and then, with r²SCAN, the best at each charge that the defect held. A relaxation stops, often at its first step in the second functional, once it is predicted to gain under 4 meV more in the first or 8 meV in the second, and that gain is counted. One that runs out of steps may have up to 50 meV left. The size correction (after Kumagai and Oba) uses a static permittivity of 17 to 46 by axis.", "At a charge of −1 or above, the vacancy's holes can bond the anions around it in many ways. So further starting structures brought those anions together, or moved one towards the empty site. The most promising new structures, if any, were also relaxed in r²SCAN, and count where it finds them clearly lower. A still lower one isn't ruled out."], "caution": "Some of these results are doubtful; see the notes after them.", "structure": {"cell": {"a": 8.754, "b": 3.666, "c": 12.498}, "sites": [["Rh", "4c", 0.1637, 0.25, 0.048], ["Sb", "4c", 0.0108, 0.25, 0.6697], ["S", "4c", 0.1745, 0.25, 0.4948], ["S", "4c", 0.2989, 0.25, 0.2109], ["S", "4c", 0.4952, 0.25, 0.6014]], "relaxed_in": "r²SCAN", "starting_structure": "a calculated one from the Alexandria database"}, "values": {"host_band_gap_eV": 1.24, "stable_charges": [1, 0, -1, -3], "further_charges_may_be_stable": true, "transition_levels": [{"charges": "+1/0", "above_valence_band_eV": 0.17, "below_conduction_band_eV": 1.07}, {"charges": "0/-1", "above_valence_band_eV": 0.22, "below_conduction_band_eV": 1.02}, {"charges": "-1/-3", "above_valence_band_eV": 0.47, "below_conduction_band_eV": 0.78}], "formation_energy_with_fermi_level_at_valence_band_top_eV": {"+1": 1.92, "0": 2.1, "-1": 2.32, "-2": 3.13, "-3": 3.25}, "formation_energy_with_fermi_level_in_mid_gap_eV": 1.39, "growth_for_these_energies": {"favours_the_defect": "most", "chemical_potentials_from_elements_at_0_K_eV": {"Rh": -1.38}, "in_equilibrium_with": ["the phases into which the crystal would decompose, in its place", "solid RhSbS₄ from Alexandria", "solid RhSbS from the Materials Project", "solid Sb₂S₃ from the Materials Project"]}, "opposite_growth": {"chemical_potentials_from_elements_at_0_K_eV": {"Rh": -1.25}, "in_equilibrium_with": ["the phases into which the crystal would decompose, in its place", "solid RhSbS₄ from Alexandria", "solid RhSbS from the Materials Project", "solid RhS₂ (structure by analogy)"], "adds_to_formation_energy_eV": 0.13}, "unpaired_electrons": {"+1": 0, "0": 1, "-1": 0, "-3": 0}, "capture_of_a_carrier": {"charge_before": -2, "captures": "hole", "zero_phonon_line_eV": 0.82, "relaxation_energy_eV": 0.2, "mean_phonon_energy_meV": 13, "huang_rhys_factor": null, "classical_barrier_to_nonradiative_capture_eV": 0.47, "emission_peak_if_radiative_eV": 0.61, "emission_width_at_300_K_eV": 0.24}}, "ground_state": {"method": "r²SCAN", "program": "our DFT code", "energy_above_hull_meV_per_atom": 12, "magnetic_order": "none"}, "notes_on_the_results": {"notes": ["Aligned by the mean electrostatic potential, HSE06's valence-band top lies 0.34 eV below r²SCAN's, and its conduction-band bottom 0.14 eV above r²SCAN's, whose gap is 0.76 eV with the supercell's settings. These values leave out spin–orbit coupling, which hardly changes the ground state's gap. Unless it is said below, a deep level stays put while those edges move, so its depth changes by that edge's shift.", "The level (−1/−3) takes more than one electron at once (negative U), and there the charge −2 lies 0.35 eV higher.", "At a charge of −3, its 6 nearest S (at first 2.35 to 2.41 Å away) move by up to 0.3 Å outwards. At a charge of −1, its 6 nearest S (at first 2.35 to 2.41 Å away) move by up to 0.4 Å outwards and 0.6 Å inwards, and two S have formed a bond of 2.10 Å. At a charge of 0, with one unpaired electron and 72% of the atoms' spin on one S and two Rh, its 6 nearest S (at first 2.35 to 2.41 Å away) move by up to 0.3 Å outwards and 0.6 Å inwards, and two S have formed a bond of 2.08 Å. At a charge of +1, one S atom nearby moves 2.0 Å, into the empty site, and then has 2 S at 2.12 Å.", "These energies put the crystal 12 meV per atom above its competing phases of other formulas, which is within the functional's error, so it is taken as level with them, which narrows the chemical potentials' range or fixes them.", "At a charge of −2 the defect can capture a hole from the valence-band top, which frees 0.82 eV. The atoms then move, by 12.1 amu^½ Å in mass-weighted distance, and give 0.20 eV to phonons, so the emission peaks at 0.61 eV. Of that relaxation, 0.03 eV is the correction for the cell's size, mostly for the ions' polarisation beyond it. The motion and its forces are only those within the cell. By the forces that set off that motion, the phonons' mean energy is 13 meV, and so the Huang–Rhys factor is 16. That makes the band 0.12 eV wide at half its height in the cold, and 0.24 eV at 300 K. The two states' parabolas cross 0.47 eV up, which is the classical barrier to capture without light. Any error in HSE06's gap passes into these energies. This capture is at the level (−1/−2), 0.82 eV above the valence-band top and 0.43 eV below the conduction-band bottom. That isn't among the levels above, since the state at a charge of −2 misses being stable by 0.35 eV where it comes nearest. In that state, with one unpaired electron and 46% of the atoms' spin on one S and three Rh, its 6 nearest S (at first 2.35 to 2.41 Å away) move by up to 0.4 Å outwards. Stiff modes rule the phonons' mean energy, and far softer ones the atoms' motion, so that Huang–Rhys factor can't be trusted. In our tests in GaN, this method's emission peaks were 0.15 to 0.9 eV too low.", "With the Fermi level at the valence-band top, Sb on Rh's site and a distant vacancy of Sb together cost 0.7 eV less, so there this vacancy may turn into such a pair.", "With the Fermi level less than 0.16 eV below the conduction-band bottom its energy is below zero, so it would form until it had pushed the Fermi level back.", "The level (+1/0) lies inside r²SCAN's own valence band, and would leave the gap if it moved with that edge to HSE06's. The charge 0 is stable by only 0.02 eV, which is within this method's error, so it may not be stable at all. Only the nearest neighbours are listed, so longer bonds may be left out.", "The remaining notes are on the crystal's structure and ground state.", "Without spin–orbit coupling, a narrow gap in r²SCAN of a compound of Sb, Te, Hg or Tl can be too wide as well as too narrow."], "on_the_method": {"known_error": "This sort of defect wasn't checked systematically, but donors' levels deeper than 0.1 eV were 0.4 eV from measured ones on average, and anion vacancies' 0.6 eV; formation energies were 0.5 eV off for Schottky and Frenkel pairs, nearly all in halides, and a like calculation of neutral oxygen vacancies was 0.8 eV off."}}, "run_times": {"this_property": ["Our DFT code, r²SCAN single point (20 atoms, 30 k-points): 11 s on 4 vCPUs (Intel Xeon).", "Our DFT code, HSE06 single point with band energies (20 atoms, 48 k-points, bands at 6 k-points): 90 s on 32 vCPUs (AMD EPYC).", "Our DFT code, HSE06 single point (20 atoms, 48 k-points): 70 s on 32 vCPUs (AMD EPYC).", "Our DFT code, r²SCAN single point with band energies (20 atoms, 48 k-points, bands at 4 k-points): 37 s on 4 vCPUs (Intel Xeon).", "Our DFT code, r²SCAN DFPT Γ-point phonons, permittivity and Born charges with their ground state (20 atoms, 60 k-points, further k-points of its own for the field's response): 1.9 min on 16 vCPUs (AMD EPYC).", "pydefect, finite-size charge corrections, 39 runs: 2 to 4 s each on 4 vCPUs, summing to 1.8 min.", "Its runs, timed or not, include those on the perfect crystal, and any on an element, but not those behind its hull of competing phases."]}}